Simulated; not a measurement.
{"formula": "TlAlSnTe3", "space_group": "Cmcm", "property": "relaxed structure and formation energy", "method": {"name": "r²SCAN+rVV10", "program": "our DFT code"}, "notes": ["A learned potential took the relaxation's first steps, and DFT finished it. No distortion of lower symmetry was looked for, except any that an order of spins or orbitals brings, so the crystal may be unstable against one.", "The values with spin–orbit coupling rest on a further run, with no atom moved. All the others leave it out. In our tests on six compounds, our DFT code and VASP differed by 0.01 eV per atom on average in the coupling's effect on the formation energy.", "The hull is built from a list of measured and predicted phases of these elements, in the same method. Most of those were relaxed by a learned potential and then loosely by DFT, which in a few left the potential's cell as it was.", "Without spin–orbit coupling, which lowers free atoms of Tl, Pb, Bi and Po, the cohesive energy is too high.", "A label such as Te1 counts that element's sites, in the structure's order.", "The formation energy is relative to hcp Tl, fcc Al, grey Sn and trigonal Te.", "Our list of phases has no other structure of this formula, so none was compared.", "Its two gaps alone don't show whether spin–orbit coupling has inverted the bands."], "caution": "Some of these results are doubtful; see the notes after them.", "structure": {"cell": {"a": 4.383, "b": 15.079, "c": 11.916}, "sites": [["Tl", "4c", 0, 0.2487, 0.25], ["Al", "4c", 0, 0.545, 0.25], ["Sn", "4a", 0, 0, 0], ["Te", "4c", 0, 0.9358, 0.25], ["Te", "8f", 0, 0.3593, 0.569]], "relaxed_in": "r²SCAN+rVV10", "before_relaxation": {"source": "a calculated one from the Open Quantum Materials Database", "space_group": "Cmcm", "cell": {"a": 4.397, "b": 15.573, "c": 12.116}, "sites": [["Tl", "4c", 0, 0.2478, 0.25], ["Al", "4c", 0, 0.5451, 0.25], ["Sn", "4a", 0, 0, 0], ["Te", "4c", 0, 0.9382, 0.25], ["Te", "8f", 0, 0.3619, 0.5711]]}}, "values": {"formation_energy_eV_per_atom": -0.41, "energy_above_hull_meV_per_atom": 51, "cohesive_energy_eV_per_atom": 3.26, "band_gap_eV": 0.23, "gap_is_direct": false, "least_direct_gap_eV": 0.48, "density_g_per_cm3": 6.18, "volume_Å3_per_atom": 32.81, "magnetic_order": "none", "formation_energy_with_spin_orbit_eV_per_atom": -0.379, "band_gap_with_spin_orbit_eV": 0.2, "least_direct_gap_with_spin_orbit_eV": 0.44, "dimensions_of_bonding": 3, "is_polar": false, "nearest_neighbours_Å": {"Al–Te": 2.6, "Sn–Te": 3.13, "Tl–Te": 3.48}, "neighbours": {"Tl": "8 Te (4 at 3.48, 2 at 3.57 and 2 at 4.15 Å) and 2 Al at 3.77 Å [1 more Te at 4.72 Å]", "Al": "4 Te (2 at 2.60 and 2 at 2.74 Å) [AlTe₄ tetrahedron, angles 106 to 112°]", "Sn": "6 Te (2 at 3.13 and 4 at 3.16 Å) [SnTe₆ octahedron]", "Te1": "2 Al at 2.74 Å (106° apart), 2 Sn at 3.13 Å and 2 Tl at 3.57 Å", "Te2": "1 Al at 2.60 Å, 2 Sn at 3.16 Å and 3 Tl (2 at 3.48 and 1 at 4.15 Å)"}, "shortest_distances_of_other_pairs_Å": {"Al–Sn": 3.76}, "lowest_mixture_of_other_formulas": [{"formula": "TlAlTe2", "space_group": "I4/mcm", "share_of_atoms": 0.667, "formation_energy_eV_per_atom": -0.55, "structure_is_by_analogy": true}, {"formula": "SnTe", "space_group": "Fm-3m", "share_of_atoms": 0.333, "formation_energy_eV_per_atom": -0.283, "structure_is_from": "the Materials Project"}], "energy_above_that_mixture_meV_per_atom": 51}, "notes_on_the_results": {"notes": ["With a gap as narrow as this crystal's, r²SCAN+rVV10 can put the wrong valley lowest, as it does in Ge.", "Through its 8 Te, Tl shares faces with 2 Tl, edges with 4 Tl, 3 Al and 6 Sn, and corners with 4 Al and 4 Sn. Through its 4 Te, Al shares edges with 3 Tl and 4 Sn, and corners with 4 Tl and 2 Al (Al–Te–Al 106°). Through its 6 Te, Sn shares edges with 6 Tl, 4 Al and 2 Sn, and corners with 4 Tl and 2 Sn (Sn–Te–Sn 144°).", "No moments survive from a start with parallel spins.", "The band gap is indirect, from a point near k = (0.17, 0, 0) to a point near k = (0, 0.32, 0). At their nearest, the two edges' k-points lie 0.27 Å⁻¹ apart. The least direct gap lies at a point near k = (0.15, 0, 0). Here k is in the reciprocal axes of the conventional cell.", "In r²SCAN+rVV10, a gap as narrow as this crystal's is often half the real one, or less."], "on_the_method": {"known_error": "On compounds with a large volume per atom in our tests, it missed measured formation enthalpies by 0.06 eV per atom and volumes by 1.7% on average. Its competing phases and elements may have used any of our builds. Put on one zero, their energies agreed within 0.13 meV per atom in nine of ten, but about one magnetic run in fifty ended in another state."}}, "run_times": {"relaxation_and_ground_state": ["The learned potential PET-MAD, first guess at the structure, which DFT may not use (12 atoms): 11 s on 4 vCPUs (Intel Xeon).", "Our DFT code, r²SCAN+rVV10 single point, 4 runs (12 atoms): from 19 s (48 k-points, light settings) to 28 s (48 k-points) on 4 vCPUs (Intel Xeon), summing to 94 s.", "Our DFT code, r²SCAN+rVV10 relaxation, 2 runs (12 atoms): 21 s (120 k-points, 6 steps) and 23 s (81 k-points, 8 steps) on 16 vCPUs (Intel Xeon).", "Our DFT code, r²SCAN+rVV10 single point with band energies, 4 runs (12 atoms, 81 k-points): from 5 s (bands at 14 k-points) to 17 s (bands at 83 k-points) on 16 vCPUs, summing to 40 s.", "Our DFT code, r²SCAN+rVV10 single point with band energies (12 atoms, 81 k-points, bands at 7 k-points): 39 s on 4 vCPUs (Intel Xeon).", "Our DFT code, r²SCAN+rVV10+SOC single point with band energies, 2 runs (12 atoms, 48 k-points): 16 s (with a search for the band edges over many further k-points) and 20 s (bands at 13 k-points) on 16 vCPUs (Intel Xeon).", "Together these used 42 vCPU-minutes."]}}